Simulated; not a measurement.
{"reaction": "[Pd(H₂O)₄]²⁺ + C₂H₃N₃ ⇌ [Pd(C₂H₃N₃)(H₂O)₃]²⁺ + H₂O", "what": "Binding of C₂H₃N₃, to give Pd(II) with 1 × 1,2,4-triazole, at a net charge of +2", "ligand": {"name": "1,2,4-triazole", "as_a_neutral_molecule": "C₂H₃N₃", "SMILES_without_its_movable_protons,_and_with_its_donors_numbered": "c1[n:3]c[n-:1][n:2]1"}, "about": "An equilibrium in water at 25 °C and infinite dilution, of the sort that decides what wet etches, cleans and polishes dissolve and keep in solution. A complex here has one central atom, and is given in its lowest form found, with whatever number of bound waters that has. Ions and ligands are crossed to fill series, so many of these species would really precipitate, polymerise or react further, or form too slowly to be seen, and none of that is considered.", "series": ["Binding of C₂H₃N₃, to give M(II) with 1 × 1,2,4-triazole, at a net charge of +2", "Binding of L, with a charge of 0, to give Pd(II) with 1 × L, at a net charge of +2", "Binding of C₂H₃N₃, to give Pd(II) with n × 1,2,4-triazole, at a net charge of +2"], "method": {"solvent": "There are two models of the water, both inside a continuum. The fuller one gives each solute 12 explicit outer waters, beyond any that are bound to its centre. The other has no outer waters. The continuum has no hydrogen bonds, and hydrates small or highly charged ions too weakly, so without outer waters a reaction that neutralises charge is often too favourable by many powers of ten.", "structures": "The learned potential OrbMol-v2, with a cheap continuum and corrections from DFT, searched the number of bound waters, the donors, the protons' places, the shape and the conformation. The lowest forms were then relaxed in B3LYP-D4 by PySCF, in C-PCM water with SMD's radii, with def2-SVP on H to F, def2-TZVP on heavier atoms (less the main groups' f functions), and diffuse functions on N, chalcogens and halogens. They were ranked by their free energy in ωB97M-V, the main method, less 8 kJ/mol for each bound water, which is our estimate of its gain from outer waters. The lowest was given outer waters, as were any close second and any likely form with one or two more bound waters, which may last only among outer ones. The lowest of those was then taken, by that method and the potential's vibrations, or by DFT's own where those were in doubt. It's used in every method. The model with no outer waters uses the form from which that cluster was begun, which needn't be its own lowest. Except under its clusters, a species is described below as it is with no outer waters.", "outer_waters": "The learned potential searched about 250 arrangements of the outer waters on that form, and B3LYP-D4 relaxed the whole of the likeliest cluster in which the solute keeps its protons and ligands. Its vibrations are from one-sided differences of DFT's forces, less the potential's estimate of their anharmonic error. A solute X has the chemical potential of X(H₂O)₁₂, less that of (H₂O)₁₂ at a twelfth of the liquid's concentration. One minimum so stands for the liquid's many arrangements. Bound waters may come off as it relaxes, which leaves more than 12 outer ones, and those further ones are subtracted at water's own chemical potential. The solute's conformation isn't searched again among the waters, so it may keep an inner hydrogen bond that they would really open. A free ligand, or an ion with only water's ligands, usually has the mean of two or three independent searches. Any CCSD(T) value with outer waters is ωB97M-V's, plus what CCSD(T) changes in the reaction without them, in which each proton is for this counted as H₃O⁺ less H₂O. There is none if a species has another form among the waters.", "free_energies": "All methods share the terms for nuclear motion: a rigid rotor with B3LYP-D4's unscaled harmonic vibrations, from differences of its forces, with Grimme's free-rotor entropy for modes under about 100 cm⁻¹. Small imaginary wavenumbers, which waters' nearly free turns often give, count as real. The terms include the spin's multiplicity and the symmetry number, which for a complex and its clusters is that of its donors on the nearest ideal polyhedron, halved if it's chiral and its ligand isn't. A linear complex has the whole molecule's, if that is larger. Other forms, conformers and orbital degeneracy aren't counted. Solutes are at 1 mol/L, and water is the pure liquid.", "energies": "Final energies are single points by PySCF, in the def2-TZVPD basis with density fitting, in SMD's continuum of water at 25 °C, with SMD18's radii for Br and I and at least 2 Å for each metal. Elements past Kr have def2's scalar-relativistic core potentials, and there is no other relativity, no spin–orbit coupling and no counterpoise correction. The second continuum is C-PCM, with 1.2 times the van der Waals radii (1.32 Å for H, and at least 2.4 Å for metals) and no surface tensions. The values in a vacuum are on the same structures. There most ions with two or more negative charges don't bind their last electrons, which only the basis holds in. CCSD(T) is a composite estimate of its basis limit in a vacuum, with ωB97M-V's solvation energy added: Hartree–Fock in quadruple zeta, MP2's correlation extrapolated from triple and quadruple zeta (both by PySCF), and Psi4's DLPNO-CCSD(T) less its local MP2 in triple zeta, with its normal cut-offs, but for a tight one on pairs and looser ones on triples. The bases are jun-cc-pV(n+d)Z for H, B to F and Al to Cl, cc-pwCVnZ for the d block, and aug-cc-pwCVnZ less its highest diffuse shell for the heavier p block, with core potentials from Cu on. The d block's outer cores and the heavier p block's d shells are correlated, and other cores are frozen. On 14 small reactions of ours, the local approximation was 0.014 eV (0.6% of their mean size) from canonical CCSD(T) on average, and at most 0.04 eV (3%), and bound every complex a little too weakly.", "water": "With outer waters, a water molecule's chemical potential is the step from (H₂O)₁₂ to (H₂O)₁₃, by the means of about 16 searches of each. Without them, it's that of one molecule in the continuum, at 55.34 mol/L.", "properties": "Charges, spins and Wiberg's bond orders are of ωB97M-V's orbitals in SMD, in intrinsic atomic orbitals that are built on the free atoms' Hartree–Fock orbitals. The frontier levels are that calculation's too, where the lowest empty one is often a diffuse state, and the dipole is about the centre of mass.", "tests": "Of 464 species that were searched again with twice the starts, 13 came out over 14 kJ/mol lower with outer waters, which is 2.5 powers of ten in a constant, and 13 as much higher. The largest fall was 25 kJ/mol. Of 925 searches of outer waters on ions that had several, 1 ended over 25 kJ/mol above their middle one, or the lower of two. Such a stray is left out, but wouldn't be noticed in a complex with a ligand, which nearly always has only one. In 189 reactions with no outer waters, ωB97M-V/def2-QZVPPD was 2.9 kJ/mol from the main method on average (4.2% of their free energies' mean size). In 189 reactions with no outer waters, ωB97M-V by Psi4 was 0.9 kJ/mol from the main method on average (1.3% of their free energies' mean size).", "runs": "The runs below include those on rival forms, whose warnings needn't apply to the forms that are used."}, "doubts": ["Some of these results are doubtful; see the notes after them."], "results": [{"model": "with 12 outer waters", "equation": "[Pd(H₂O)₄]²⁺ + C₂H₃N₃ ⇌ [Pd(C₂H₃N₃)(H₂O)₃]²⁺ + H₂O", "known_error": "Against 553 binding constants that were measured, or follow from measured constants, ωB97M-V's values with 12 outer waters were 2.5 powers of ten off on average (50% of their mean size), with a mean error of +1.8. The other methods' average misses were: PBE0-D3(BJ) 3.3, r²SCAN-D4 2.9, CCSD(T) 2.5 (on 131). Between like-charged cases that differ only in the ion or the ligand, the 2741 changes were off by 67% of their measured mean size, and 92% of the 1754 of a power of ten or more had the right sign. Within one oxidation state, the 2708 changes were off by 67% of their measured mean size, and 92% of the 1736 of a power of ten or more had the right sign. The check of ωB97M-V, whose marks were 2 powers of ten, 50% and 85%, was missed. For the 270 with a ligand that we class, like this one, as binding by one donor, the mean error was +0.3, with a standard deviation of 1.9. For the 78 with this case's charges, the mean error was +2.4, with a standard deviation of 1.8. For the 11 with this ion, the mean error was +0.3, with a standard deviation of 1.9. Too few have this ligand to give an error for those.", "scatter": "Independent searches of one solute's outer waters scatter by about 6 kJ/mol, which here is a standard deviation of about 1.3 in the value.", "log₁₀ K of binding": {"ωB97M-V": 8.9, "PBE0-D3(BJ)": 9.6, "r²SCAN-D4": 9.7, "CCSD(T)": 10.2}, "agreement": "The 4 methods agree in sign, and span 1.3, or 15% of ωB97M-V's value. They share the structures and the model of the water, whose errors aren't in that spread."}, {"model": "with no outer waters", "equation": "[Pd(H₂O)₄]²⁺ + C₂H₃N₃ ⇌ [Pd(C₂H₃N₃)(H₂O)₃]²⁺ + H₂O", "known_error": "Against 553 binding constants that were measured, or follow from measured constants, ωB97M-V's values with no outer waters were 9.3 powers of ten off on average (185% of their mean size), with a mean error of +9.3. The other methods' average misses were: PBE0-D3(BJ) 10.0, r²SCAN-D4 10.1, LC-ωPBE-D3(BJ) 10.4, CCSD(T) 9.1 (on 188). Between like-charged cases that differ only in the ion or the ligand, the 2741 changes were off by 121% of their measured mean size, and 93% of the 1754 of a power of ten or more had the right sign. Within one oxidation state, the 2708 changes were off by 120% of their measured mean size, and 93% of the 1736 of a power of ten or more had the right sign. The check of ωB97M-V, whose marks were 2 powers of ten, 50% and 85%, was missed. For the 270 with a ligand that we class, like this one, as binding by one donor, the mean error was +6.9, with a standard deviation of 5.1. For the 78 with this case's charges, the mean error was +4.3, with a standard deviation of 3.5. For the 11 with this ion, the mean error was +6.0, with a standard deviation of 3.2. Too few have this ligand to give an error for those.", "log₁₀ K of binding": {"ωB97M-V": 9.9, "PBE0-D3(BJ)": 11.3, "r²SCAN-D4": 11.1, "LC-ωPBE-D3(BJ)": 11.5, "CCSD(T)": 11.2}, "agreement": "The 5 methods agree in sign, and span 1.6, or 16% of ωB97M-V's value. They share the structures and the model of the water, whose errors aren't in that spread.", "in_another_continuum": {"ωB97M-V in C-PCM": 13.5}}], "free_energy's_parts_kJ_per_mol": {"ωB97M-V energy in a vacuum": -214.8, "ωB97M-V SMD solvation": 143.7, "B3LYP-D4 nuclear motion, with spin and symmetry": 14.5, "total with no outer waters": -56.6, "ωB97M-V change to the model with outer waters": 5.7, "total with 12 outer waters": -50.9}, "species": [{"species": "[Pd(H₂O)₄]²⁺", "spin": "singlet", "spins_tried": ["singlet"], "coordination_number": 4, "shape": "square planar", "bonds_to_the_centre": [{"donor": "H₂O", "B3LYP-D4_lengths_Å": [2.037, 2.037, 2.039, 2.039], "ωB97M-V_bond_orders": [0.34, 0.34, 0.33, 0.33]}], "ωB97M-V_charges_e": {"Pd": 1.11, "H₂O, on average": 0.22}, "most_positive_proton": {"on": "O", "ωB97M-V_charge_e": 0.457, "B3LYP-D4_bond_length_Å": 0.976}, "ωB97M-V_levels_eV": {"highest filled": -11.048, "lowest empty": -1.159}, "ωB97M-V_dipole_D": 3.67, "ωB97M-V_SMD_solvation_energy_kJ_per_mol": -980.7, "CCSD_T1_diagnostic": 0.0158, "B3LYP-D4_zero_point_energy_kJ_per_mol": 270.7, "B3LYP-D4_symmetric_stretch_of_the_bonds_to_the_centre_cm⁻¹": 446, "symmetry_number": 8, "searched": {"relaxations by the learned potential": 264, "constitutions ranked by DFT": 4, "forms that DFT began to relax": 5}, "its_clusters_with_outer_waters": [{"hydrogen_bonds_given_to_the_outer_waters": 8, "hydrogen_bonds_taken_from_them": 2, "ωB97M-V_charge_on_them_e": 0.71, "B3LYP-D4_bonds_to_the_centre_Å": {"H₂O": [2.032, 2.036, 2.036, 2.044]}, "ωB97M-V_chemical_potential_less_that_with_no_outer_waters_kJ_per_mol": -66.3}, {"hydrogen_bonds_given_to_the_outer_waters": 8, "hydrogen_bonds_taken_from_them": 2, "ωB97M-V_charge_on_them_e": 0.65, "B3LYP-D4_bonds_to_the_centre_Å": {"H₂O": [2.03, 2.038, 2.04, 2.048]}, "ωB97M-V_chemical_potential_less_that_with_no_outer_waters_kJ_per_mol": -47.0}, {"hydrogen_bonds_given_to_the_outer_waters": 8, "hydrogen_bonds_taken_from_them": 2, "ωB97M-V_charge_on_them_e": 0.74, "B3LYP-D4_bonds_to_the_centre_Å": {"H₂O": [2.034, 2.034, 2.035, 2.043]}, "ωB97M-V_chemical_potential_less_that_with_no_outer_waters_kJ_per_mol": -60.4}]}, {"species": "C₂H₃N₃", "spin": "singlet", "the_ligands'_movable_protons_are_on": {"ring N (like atom 1)": 1}, "most_positive_proton": {"on": "N", "ωB97M-V_charge_e": 0.378, "B3LYP-D4_bond_length_Å": 1.02}, "ωB97M-V_most_negative_donor's_charge_e": -0.51, "ωB97M-V_levels_eV": {"highest filled": -10.079, "lowest empty": 1.347}, "ωB97M-V_dipole_D": 4.02, "ωB97M-V_SMD_solvation_energy_kJ_per_mol": -46.5, "CCSD_T1_diagnostic": 0.0138, "B3LYP-D4_zero_point_energy_kJ_per_mol": 157.5, "symmetry_number": 1, "searched": {"relaxations by the learned potential": 132, "constitutions ranked by DFT": 2, "forms that DFT began to relax": 2}, "its_clusters_with_outer_waters": [{"hydrogen_bonds_given_to_the_outer_waters": 1, "hydrogen_bonds_taken_from_them": 3, "ωB97M-V_charge_on_them_e": -0.1, "ωB97M-V_chemical_potential_less_that_with_no_outer_waters_kJ_per_mol": 20.5}, {"hydrogen_bonds_given_to_the_outer_waters": 1, "hydrogen_bonds_taken_from_them": 3, "ωB97M-V_charge_on_them_e": -0.1, "ωB97M-V_chemical_potential_less_that_with_no_outer_waters_kJ_per_mol": 21.4}, {"hydrogen_bonds_given_to_the_outer_waters": 1, "hydrogen_bonds_taken_from_them": 2, "ωB97M-V_charge_on_them_e": -0.1, "ωB97M-V_chemical_potential_less_that_with_no_outer_waters_kJ_per_mol": 20.8}]}, {"species": "[Pd(C₂H₃N₃)(H₂O)₃]²⁺", "spin": "singlet", "spins_tried": ["singlet"], "coordination_number": 4, "shape": "square planar", "opposite_each_other": ["H₂O and H₂O", "H₂O and ring N (like atom 1) of C₂H₃N₃"], "bonds_to_the_centre": [{"donor": "ring N (like atom 1) of C₂H₃N₃", "B3LYP-D4_lengths_Å": [1.982], "ωB97M-V_bond_orders": [0.47]}, {"donor": "H₂O", "B3LYP-D4_lengths_Å": [2.043, 2.055, 2.071], "ωB97M-V_bond_orders": [0.34, 0.31, 0.27]}], "ωB97M-V_charges_e": {"Pd": 1.04, "C₂H₃N₃": 0.38, "H₂O, on average": 0.19}, "the_ligands'_movable_protons_are_on": {"ring N (like atom 3)": 1}, "most_positive_proton": {"on": "O", "ωB97M-V_charge_e": 0.454, "B3LYP-D4_bond_length_Å": 0.975}, "ωB97M-V_levels_eV": {"highest filled": -10.743, "lowest empty": -0.774}, "ωB97M-V_dipole_D": 5.15, "ωB97M-V_SMD_solvation_energy_kJ_per_mol": -852.7, "CCSD_T1_diagnostic": 0.0163, "B3LYP-D4_zero_point_energy_kJ_per_mol": 366.7, "symmetry_number": 2, "searched": {"relaxations by the learned potential": 528, "constitutions ranked by DFT": 28, "forms that DFT began to relax": 10}, "B3LYP-D4_harmonic_wavenumbers_cm⁻¹": "37 58 84 124 139 162 185 217 226 287 294 337 414 429 469 615 629 646 686 702 736 778 811 883 908 916 981 996 1095 1124 1178 1235 1358 1451 1546 1566 1579 1598 1602 3289 3300 3402 3565 3694 3704 3730 3764 3774", "B3LYP-D4_atoms_Å": "Pd 0.000 0.000 0.000; C 1.801 -0.389 -3.572; N 2.260 0.867 -3.319; C 1.770 1.231 -2.118; N 1.043 0.223 -1.670; N 1.057 -0.796 -2.574; H 2.028 -0.955 -4.474; H 1.944 2.182 -1.621; O -0.636 -1.792 -0.745; O 0.604 1.846 0.671; O -1.118 -0.230 1.728; H 2.862 1.433 -3.921; H -0.124 -1.929 -1.582; H -0.431 -2.544 -0.159; H 1.534 1.848 0.967; H 0.083 2.144 1.440; H -0.594 -0.570 2.477; H -1.862 -0.851 1.625", "its_clusters_with_outer_waters": [{"hydrogen_bonds_given_to_the_outer_waters": 6, "hydrogen_bonds_taken_from_them": 2, "ωB97M-V_charge_on_them_e": 0.55, "B3LYP-D4_bonds_to_the_centre_Å": {"ring N (like atom 1) of C₂H₃N₃": [1.991], "H₂O": [2.039, 2.041, 2.047]}, "ωB97M-V_chemical_potential_less_that_with_no_outer_waters_kJ_per_mol": -40.4}], "the_first_cluster's_B3LYP-D4_atoms_Å": "Pd 0.000 0.000 0.000; C 2.602 -0.252 -3.073; N 2.774 1.079 -2.855; C 1.967 1.401 -1.826; N 1.337 0.303 -1.443; N 1.730 -0.743 -2.223; H 3.120 -0.816 -3.846; H 1.856 2.390 -1.390; O -0.156 -1.930 -0.646; O 0.148 1.950 0.607; O -1.361 -0.303 1.488; H 3.405 1.731 -3.383; H 0.544 -2.043 -1.328; H 0.000 -2.621 0.103; H 0.616 1.963 1.494; H -0.782 2.252 0.835; H -0.874 -0.414 2.365; H -1.992 -1.078 1.384; O -3.209 -2.151 1.237; H -3.252 -2.183 0.250; H -2.939 -3.056 1.514; O 0.174 -3.680 1.184; H 0.549 -3.377 2.042; H -0.694 -4.082 1.417; O 4.449 2.731 -4.278; H 3.995 3.466 -4.722; H 5.131 3.158 -3.734; O -2.847 -2.230 -1.482; H -3.137 -1.445 -1.971; H -1.886 -2.098 -1.335; O -1.399 2.895 4.030; H -0.455 2.724 3.813; H -1.420 3.749 4.488; O -2.337 2.374 1.469; H -2.123 2.671 2.384; H -2.359 1.399 1.545; O -0.066 -0.454 3.741; H -0.818 -0.296 4.368; H 0.310 -1.351 3.890; O 1.044 1.918 3.104; H 1.950 2.094 3.397; H 0.816 1.002 3.406; O -2.286 0.398 5.023; H -2.982 0.098 4.392; H -2.075 1.318 4.751; O -2.318 -4.692 1.901; H -2.399 -4.988 2.822; H -2.694 -5.413 1.369; O -4.265 -0.499 3.259; H -3.956 -1.062 2.516; H -4.687 0.263 2.834; O 1.107 -2.944 3.728; H 2.072 -2.900 3.826; H 0.822 -3.616 4.368"}], "notes_on_the_results": {"doubts": ["[Pd(H₂O)₄]²⁺: In a cluster with outer waters: It has an imaginary wavenumber of 133i cm⁻¹, which was counted as real, so it may not be a minimum."]}, "run_times": ["a search by a learned potential (OrbMol-v2, with a cheap continuum), with single points by B3LYP-D4 in C-PCM water in PySCF, 4 runs (3 to 21 atoms): 18 to 361 s each on 8 vCPUs (AMD EPYC).", "relaxation of the likeliest forms by B3LYP-D4 in C-PCM water, in PySCF, 3 runs (3 to 13 atoms): 17 to 424 s each on 4 vCPUs (AMD EPYC).", "a search by a learned potential (OrbMol-v2, with a cheap continuum), with single points and forces by B3LYP-D4 in C-PCM water in PySCF, 3 runs (13 to 21 atoms): 104 to 426 s each on 8 vCPUs (AMD EPYC).", "vibrations by B3LYP-D4 in C-PCM water, in PySCF, 3 runs (3 to 13 atoms): 5 to 297 s each on 4 vCPUs (AMD EPYC).", "def2-TZVPD single points in PySCF, in four functionals in SMD water, and in ωB97M-V also in C-PCM and a vacuum, 8 runs (3 to 18 atoms): 11 to 540 s each on 4 vCPUs (AMD EPYC).", "a search of outer waters by a learned potential (OrbMol-v2, with a cheap continuum), 7 runs (44 to 54 atoms): 503 to 1,431 s each on 32 vCPUs (AMD EPYC, Intel Xeon).", "relaxation with outer waters by B3LYP-D4 in C-PCM water, in PySCF, 7 runs (44 to 54 atoms): 395 to 1,097 s each on 16 vCPUs (AMD EPYC, Intel Xeon).", "vibrations with outer waters by B3LYP-D4 in C-PCM water, in PySCF, 11 runs (44 to 54 atoms): 1,059 to 2,052 s each on 32 vCPUs (AMD EPYC, Intel Xeon).", "def2-TZVPD single points in PySCF, in three functionals in SMD water, 7 runs (44 to 54 atoms): 509 to 1,538 s each on 16 vCPUs (AMD EPYC, Intel Xeon).", "relaxation of the likeliest forms by B3LYP-D4 in C-PCM water, in PySCF, 2 runs (18 atoms): 160 to 481 s each on 8 vCPUs (AMD EPYC, Intel Xeon).", "vibrations by B3LYP-D4 in C-PCM water, in PySCF (18 atoms): 243 s on 16 vCPUs (AMD EPYC)."]}